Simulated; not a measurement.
{"formula": "Y4O4S3", "space_group": "Amm2", "property": "dielectric response", "method": {"name": "r²SCAN perturbation theory, at 0 K", "program": "dft", "known_error": "In our tests against measurements, in r²SCAN, electronic permittivities of main-group and closed-shell compounds were typically 4% too high (65 crystals), and static ones under 20 were 4% off (85, mostly measured at room temperature)."}, "notes": ["The indices and the reflectance, at normal incidence, hold well below the gap and above the vibrations, and the polarisability is by Clausius and Mossotti's relation. A single permittivity is a mean over directions, and the single index and the reflectance follow from the mean electronic permittivity. The principal indices are listed lowest first, and the birefringence is their spread.", "Tensors have x along a and y in the plane of a and b, and a Born tensor is that of the atom at its site's listed position, with a row for each direction of the field. An element's sites are numbered in the structure's order.", "The listed frequencies are harmonic, at Γ and transverse, with each degenerate set given once. Stability away from Γ wasn't calculated.", "The static permittivity is for a cell that keeps its shape, so it leaves out any part from a piezoelectric strain.", "The remaining notes are on the crystal's structure and ground state.", "The gap in r²SCAN is typically 20 to 30% too narrow, by our tests."], "caution": "Some of these results are doubtful; see the notes after them.", "structure": {"cell": {"a": 8.155, "b": 3.775, "c": 12.082}, "sites": [["Y", "2a", 0, 0, 0], ["Y", "2b", 0.5, 0, 0.0175], ["Y", "4c", 0.2358, 0, 0.6865], ["O", "2a", 0, 0, 0.5925], ["O", "2b", 0.5, 0, 0.6198], ["O", "4c", 0.2449, 0, 0.0854], ["S", "2a", 0, 0, 0.3172], ["S", "4c", 0.3683, 0, 0.3521]], "relaxed_in": "r²SCAN", "starting_structure": "a calculated one, made by putting other elements into a structure from the Materials Project or the Crystallography Open Database and relaxing it with the learned potential PET-OMat"}, "values": {"static_permittivity": 16.7, "electronic_permittivity": 5.47, "ionic_permittivity": 11.2, "refractive_index": 2.34, "principal_refractive_indices": [2.105, 2.223, 2.655], "birefringence": 0.55, "reflectance_below_the_gap": 0.161, "electronic_polarisability_Å3_per_formula_unit": 26.6, "static_permittivity_tensor": [[20.6, 0, 0], [0, 18.6, 0], [0, 0, 10.9]], "electronic_permittivity_tensor": [[7.05, 0, 0], [0, 4.94, 0], [0, 0, 4.43]], "born_charges_e": [{"site": "Y1", "mean": 3.93, "tensor": [[3.81, 0, 0], [0, 4.28, 0], [0, 0, 3.69]]}, {"site": "Y2", "mean": 3.72, "tensor": [[3.26, 0, 0], [0, 4.24, 0], [0, 0, 3.67]]}, {"site": "Y3", "mean": 3.9, "tensor": [[4.05, 0, 0.06], [0, 4.22, 0], [-0.17, 0, 3.44]]}, {"site": "O1", "mean": -2.7, "tensor": [[-2.67, 0, 0], [0, -2.93, 0], [0, 0, -2.49]]}, {"site": "O2", "mean": -2.58, "tensor": [[-2.71, 0, 0], [0, -2.72, 0], [0, 0, -2.31]]}, {"site": "O3", "mean": -2.63, "tensor": [[-2.86, 0, 0.16], [0, -2.7, 0], [0.19, 0, -2.33]]}, {"site": "S1", "mean": -2.78, "tensor": [[-3.74, 0, 0], [0, -2.6, 0], [0, 0, -2.0]]}, {"site": "S2", "mean": -1.07, "tensor": [[-0.16, 0, -0.1], [0, -1.66, 0], [-0.25, 0, -1.39]]}], "infrared_active_frequencies_cm-1": [93, 102, 123, 124, 145, 163, 171, 176, 196, 199, 223, 231, 246, 262, 265, 353, 355, 366, 383, 384, 416, 442, 477, 510, 523, 536, 564], "permittivity_that_each_adds": [2.19, 0.79, 0.07, 0.04, 1.43, 0.76, 0.02, 0.13, 0.78, 0.27, 0.68, 0.26, 0.05, 0.01, 0.0, 0.01, 0.94, 1.48, 0.65, 0.07, 0.01, 0.04, 0.5, 0.01, 0.03, 0.0, 0.0], "other_optical_frequencies_cm-1": [131, 215, 428], "highest_polar_longitudinal_frequency_cm-1": 572}, "ground_state": {"method": "r²SCAN", "program": "dft", "energy_above_hull_meV_per_atom": 27, "magnetic_order": "none"}, "notes_on_the_results": {"notes": ["The k-mesh may be coarse for the vibrations. It wasn't refined further, since a small error in their forces would change the static permittivity by under 4%.", "Of the 11.2 that the ions add to the mean permittivity, 2.19 comes from the vibration at 93 cm⁻¹ (kinetic energy 81% S and 16% Y), 1.48 from that at 366 cm⁻¹ (88% O and 12% Y) and 1.43 from that at 145 cm⁻¹ (52% Y and 46% S). The polar vibrations' mean frequency, weighted by what each adds and taken over inverse squares, is 148 cm⁻¹.", "The lowest optical vibration's kinetic energy is 81% S and 16% Y, and the highest one's 95% O."]}, "run_times": {"this_property": ["r²SCAN DFPT Γ-point phonons, permittivity and Born charges with their ground state (11 atoms, 96 k-points, further k-points of its own for the field's response): 2.3 min on 16 vCPUs (Intel Xeon)."]}}